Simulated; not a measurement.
{"material": "amorphous Ga₅₀Sn₂₃Zn₁₈Zr₉ oxide", "nominal_atomic_percent": {"Ga": 19.46, "O": 61.09, "Sn": 8.95, "Zn": 7.0, "Zr": 3.5}, "how_its_cells_were_made": "The learned potential PET-MAD-S 1.6 cooled 6 melts of about 101 atoms (starting temperature 3500 to 4000 K) at 77 to 89 K/ps, with its pressure corrected to DFT's, to 45% of their starting temperature, and then to 300 K in a few ps. VASP, in r²SCAN+rVV10 without spin, then relaxed each glass's atoms and volume at 0 K. Springs kept the hot anions from pairing. So fast a quench leaves more disorder than a real glass has, and the composition may really crystallise or unmix.", "cells": 6, "density": {"method": "The volume that VASP's r²SCAN+rVV10 gave after the learned potential's quench.", "known_error": "It was 4% from the measured density (root mean square) in 45 oxide glasses and dense films.", "g_per_cm3": 5.66}, "thermal_conductivity": {"method": "Calculated by the harmonic theory of Allen and Feldman, in r²SCAN+rVV10 without spin, by our plane-wave PAW DFT code. That relaxed each cell's atoms again at its volume, to 0.003 eV/Å, and found its force constants by perturbation theory, at 500 eV and Γ. They were interpolated to 4×4×4 wavevectors, with the long-ranged forces of the Born charges. A mode's diffusivity sums its couplings to the others by the heat flux, and we gave that sum's delta function a Gaussian's standard deviation of 1 to 1.1 meV, which is four spacings of the lower half of the modes. The modes have Bose–Einstein statistics, and the structure is frozen at every temperature. Anharmonicity, the long free paths of sound waves, any electrons' heat and a film's interfaces are left out.", "known_error": "It usually reads low, and it failed its check on films. For about 55 bulk oxide glasses at room temperature, it gave a median 0.8 of the measured value, and 0.65 to 1.1 for eight in ten. About a quarter of those were measured as diffusivities, which we multiplied by our own heat capacities. For 19 oxide and nitride films the median was 0.8 too, but that range was 0.5 to 1.6, and it predicted the changes between one laboratory's films no better than assuming none. In–Zn and In–Ga–Zn oxides read 0.45 to 0.75, and no oxide of Hf or Zr could be checked. Other temperatures are nearly unchecked, and the cold values can be much lower still, as Si₃N₄'s was at 100 K.", "numerical_tests": "In tests on three to fourteen oxide cells each, other k-points, a higher cutoff or HSE06 moved the value at 300 K by under 2%. Twice the atoms moved Al₂O₃'s by 2%, and SiO₂'s by −1 ± 8%. VASP's force constants, with our own sum, agreed within 3% in two cells.", "at_300_k_w_per_m_k": 0.856, "its_standard_error_over_the_cells": 0.01, "by_cell_at_300_k_w_per_m_k": {"1": 0.885, "2": 0.861, "3": 0.849, "4": 0.835, "5": 0.896, "6": 0.813}, "thermal_diffusivity_at_300_k_mm2_per_s": 0.335, "by_temperature_w_per_m_k": {"100 K": 0.462, "150 K": 0.62, "200 K": 0.728, "250 K": 0.803, "300 K": 0.856, "400 K": 0.922, "500 K": 0.959, "600 K": 0.981}}, "minimum_thermal_conductivity": {"method": "Cahill and Pohl's formula, for comparison, with the speeds of sound from Voigt's averages of VASP's r²SCAN+rVV10 elastic constants. For those a learned potential proposed how the ions follow a strain.", "known_error": "For about 75 oxides and nitrides, the value at 300 K was a median 1.0 times the measured one, and 0.7 to 1.6 for eight in ten. Such cells' Young's moduli average about a fifth under the measured ones, so the speeds are probably a tenth low.", "longitudinal_and_transverse_speeds_km_per_s": [5.3, 2.76], "at_300_k_w_per_m_k": 1.0, "at_high_temperature_w_per_m_k": 1.1}, "thermodynamics": {"method": "Our harmonic sums over the same r²SCAN+rVV10 modes of our DFT code, at constant volume.", "known_error": "They weren't checked against measurements. They leave out anharmonicity, expansion, the glass transition and the configurational entropy.", "heat_capacity_j_per_g_k": {"100 K": 0.19, "150 K": 0.284, "200 K": 0.356, "250 K": 0.411, "300 K": 0.451, "400 K": 0.503, "500 K": 0.533, "600 K": 0.551}, "vibrational_entropy_at_300_k_j_per_k_and_mole_of_atoms": 19.9, "zero_point_energy_mev_per_atom": 68.2}, "vibrations": {"method": "Our sums over the same harmonic r²SCAN+rVV10 modes and Allen–Feldman diffusivities of our DFT code, with the cells pooled. A participation ratio is 1 where all atoms share a mode's energy equally.", "known_error": "They weren't checked against measurements. In four cells of various glasses, VASP's wavenumbers agreed within about 5 cm⁻¹ (root mean square). So small a cell describes the lowest band poorly, and overstates a localised mode's participation ratio.", "columns": ["per cent of the modes", "their mean diffusivity in mm²/s", "per cent of the conductivity at 300 K", "their mean participation ratio at Γ", "per cent of the infrared intensity at Γ, by the Born charges of every cell"], "by_wavenumber_per_cm": {"0 to 50": [1.3, 1.025, 5.2, 0.19, 0.1], "50 to 100": [7.1, 0.525, 14.6, 0.3, 1.0], "100 to 150": [10.6, 0.436, 17.6, 0.34, 1.9], "150 to 200": [9.9, 0.407, 15.0, 0.4, 3.2], "200 to 250": [9.0, 0.353, 11.4, 0.42, 5.4], "250 to 300": [8.5, 0.302, 8.8, 0.41, 7.9], "300 to 350": [7.2, 0.238, 5.5, 0.39, 8.4], "350 to 400": [5.9, 0.215, 3.8, 0.32, 8.3], "400 to 450": [5.0, 0.202, 2.8, 0.25, 9.8], "450 to 500": [5.7, 0.226, 3.4, 0.23, 12.4], "500 to 550": [5.6, 0.236, 3.2, 0.24, 12.7], "550 to 600": [5.3, 0.234, 2.7, 0.24, 9.3], "600 to 650": [5.0, 0.228, 2.2, 0.23, 7.2], "650 to 700": [4.8, 0.211, 1.8, 0.19, 5.0], "700 to 750": [4.5, 0.184, 1.3, 0.18, 4.4], "750 to 800": [3.3, 0.108, 0.5, 0.1, 1.9], "800 to 850": [1.0, 0.024, 0.0, 0.03, 0.7], "850 to 900": [0.3, 0.011, 0.0, 0.02, 0.4]}}, "dielectric_response": {"method": "Perturbation theory in r²SCAN+rVV10 by our DFT code, on a shifted 2×2×2 mesh, with the ions' part from the harmonic modes at Γ. One soft mode can dominate that part in a cell, so these are medians over every cell.", "known_error": "These weren't themselves checked against measurements. In 356 oxide cells both constants were a median 2% above those of a method in VASP, whose static constant erred by about 25% against measured oxides. That one was 1.6 to 1.8 times too high for five of nine films with much La or Zr, and only 0.4 to 0.6 of the four highest measured constants, those of Nb₂O₅, SrTa₂O₆, LaLuO₃ and a bismuth borate.", "electronic_dielectric_constant": 3.92, "static_dielectric_constant": 13.8, "mean_born_charges_e": {"Ga": 3.0, "O": -2.07, "Sn": 4.0, "Zn": 2.18, "Zr": 4.92}}, "run_times": ["r²SCAN+rVV10 relaxation, perturbation theory with a field and Allen–Feldman sums in our DFT code, 6 runs (98 to 103 atoms): 502 to 702 s each on 16 vCPUs (AMD EPYC)."]}